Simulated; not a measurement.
{"formula": "Ba2Au4In3Ga", "space_group": "P-4m2", "property": "Mössbauer parameters", "of": {"nucleus": "197Au"}, "method": {"name": "r²SCAN", "program": "dft", "known_error": "Those of linear gold(I) were 11 to 38% too small, and those of square-planar gold(III) up to 1.9 mm/s off, most of all where the measured one is near zero."}, "notes": ["Spin–orbit coupling is left out, which can move the gradients at and beside Au and In. In our tests it moved some heavy elements' by next to nothing, and Bi's in Bi₂Se₃ by over half.", "Where the asymmetry is near 1, the signs and Vzz's axis say little.", "The line was fitted to shifts from −1.47 to +2.45 mm/s, so one outside that range may be further off."], "caution": "Some of these results are doubtful; see the notes after them.", "structure": {"cell": {"a": 4.856, "c": 10.861}, "sites": [["Ba", "2g", 0, 0.5, 0.2502], ["Au", "1a", 0, 0, 0], ["Au", "1b", 0.5, 0.5, 0], ["Au", "2g", 0, 0.5, 0.6203], ["In", "1c", 0.5, 0.5, 0.5], ["In", "2g", 0, 0.5, 0.876], ["Ga", "1d", 0, 0, 0.5]], "relaxed_in": "r²SCAN", "starting_structure": "a calculated one from the Alexandria database"}, "values": {"sites": {"Au1": {"isomer_shift_mm_per_s": null, "quadrupole_splitting_mm_per_s": 0.75, "Vzz_1e21_V_per_m2": 7.08, "asymmetry": 0, "Vzz_axis": "along c"}, "Au2": {"isomer_shift_mm_per_s": null, "quadrupole_splitting_mm_per_s": 0.72, "Vzz_1e21_V_per_m2": 6.81, "asymmetry": 0, "Vzz_axis": "along c"}, "Au3": {"isomer_shift_mm_per_s": null, "quadrupole_splitting_mm_per_s": -0.12, "Vzz_1e21_V_per_m2": -1.03, "asymmetry": 0.83, "Vzz_axis": "at right angles to c"}}}, "ground_state": {"method": "r²SCAN", "program": "dft", "energy_above_hull_meV_per_atom": 28, "magnetic_order": "none"}, "notes_on_the_results": {"notes": ["The parameters are for atoms at rest. Velocities are for the γ ray of 77.3 keV. The splitting has the sign of eQVzz, for the ground level's tabulated quadrupole moment Q of +547 mb (Stone, IAEA, INDC(NDS)-0833, 2021). A site's number counts its element's sites in the structure's order.", "At Au1 the isomer shift comes out as +4.12 mm/s.", "At Au2 the isomer shift comes out as +4.11 mm/s.", "At Au3 the isomer shift comes out as +4.25 mm/s.", "At Au3, a coarser mesh of k-points changes the quadrupole splitting by 0.02 mm/s.", "By Löwdin's projections in the DFT code, Au1's d orbitals hold 9.67 electrons, and dxy + dx²−y² − (dxz + dyz)/2 − dz² is 0.00, with z along the axis of Vzz; Au2's d orbitals hold 9.67 electrons, and dxy + dx²−y² − (dxz + dyz)/2 − dz² is 0.00, with z along the axis of Vzz; Au3's d orbitals hold 9.61 electrons, and dxy + dx²−y² − (dxz + dyz)/2 − dz² is +0.01, with z along the axis of Vzz. These counts move charge from anions to cations, so they compare only between sites with like neighbours, and to about 0.03 electron. A positive imbalance makes Vzz more positive, but uneven p orbitals, which aren't counted, often outweigh it.", "The isomer shift is against a source in Pt, from the density at the nucleus by a straight line that is fitted to the measured shifts of 12 sites. It misses those by nearly a fifth of their range, so the shift isn't given as a value."]}, "run_times": {"this_property": ["r²SCAN single point with electric field gradients (10 atoms, 1,568 k-points): 5.5 min on 4 vCPUs (Intel Xeon).", "r²SCAN single point with electric field gradients on a coarser k-mesh as a check (10 atoms, 726 k-points): 62 s on 4 vCPUs (Intel Xeon).", "r²SCAN single point (10 atoms, 384 k-points): 42 s on 4 vCPUs (AMD EPYC).", "Together these used 29 vCPU-minutes."]}}